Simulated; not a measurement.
{"formula": "YAuTe2", "space_group": "Cm", "property": "band gap under pressure", "method": {"name": "r²SCAN+rVV10, from cells of slightly less and more volume with the shape and atoms relaxed, at 0 K", "program": "dft", "known_error": "In our tests of r²SCAN on nine mostly stiff crystals without moments, the gap's dE/d ln V was on average 1.0 eV from the measured one and its dE/dP 7 meV per GPa, though a soft crystal's error per GPa can be many times that."}, "notes": ["The slopes leave out spin–orbit coupling, which can change them.", "The remaining notes are on the crystal's structure and ground state.", "Without spin–orbit coupling, a narrow gap in r²SCAN+rVV10 of a compound of Sb, Te, Hg or Tl can be too wide as well as too narrow.", "With spin–orbit coupling a gap in r²SCAN+rVV10 is usually too narrow, so it needn't be nearer the real one than the gap without."], "caution": "The crystal's structure or ground state is in some doubt; see the notes after the results.", "structure": {"cell": {"a": 14.331, "b": 8.097, "c": 4.15, "beta": 105.75}, "sites": [["Y", "2a", 0, 0, 0], ["Y", "2a", 0.4165, 0, 0.9648], ["Au", "4b", 0.0662, 0.2734, 0.4915], ["Te", "2a", 0.1758, 0, 0.7424], ["Te", "2a", 0.6353, 0, 0.1261], ["Te", "4b", 0.3732, 0.2702, 0.4264]], "relaxed_in": "r²SCAN+rVV10", "starting_structure": "a calculated one from the Alexandria database"}, "values": {"gap_slope_with_pressure_meV_per_GPa": -120, "gap_slope_with_log_volume_eV": 3.85, "least_direct_gap_slope_with_log_volume_eV": 3.86, "hydrostatic_bulk_modulus_GPa": 32.1}, "ground_state": {"method": "r²SCAN+rVV10", "program": "dft", "energy_above_hull_meV_per_atom": 58, "band_gap_eV": 0.79, "band_gap_with_spin_orbit_eV": 0.67, "magnetic_order": "none"}, "notes_on_the_results": {"notes": ["With 2% less and more volume (steps of 0.02 in ln V), and the shape and atoms relaxed, the pressure changes by +0.70 and −0.59 GPa, which is a bulk modulus of 32.1 GPa. Each 1% of volume changes a by 0.51%, b by 0.22% and c by 0.36%, and the angles too.", "The r²SCAN+rVV10 gap changes by −77 meV when squeezed and by +77 meV when stretched, so dE/d ln V is 3.85 eV and dE/dP is −120.0 meV per GPa.", "The gap stays direct, so the least direct gap has nearly the same slope.", "The remaining notes are on the crystal's structure and ground state.", "Another structure of this formula, one from Alexandria in space group Cm too but with its atoms arranged differently, lies 15 meV per atom below the crystal."]}, "run_times": {"this_property": ["r²SCAN+rVV10 relaxation in a fixed cell, 7 runs (8 atoms, 192 k-points): from 27 s (5 steps) to 55 s (7 steps) on 16 vCPUs (Intel Xeon), summing to 4.8 min.", "r²SCAN+rVV10 single point with band energies, 3 runs (8 atoms, 112 k-points): from 11 s (bands at 59 k-points) to 12 s (bands at 60 k-points) on 16 vCPUs (Intel Xeon), summing to 34 s.", "Together these used 85 vCPU-minutes."]}}